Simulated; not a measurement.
{"formula": "AuGaSn", "space_group": "P4/nmm", "property": "relaxed structure and formation energy", "method": {"name": "r²SCAN", "program": "our DFT code", "known_error": "On alloys and other crystals with few anions or none in our tests, it missed measured formation enthalpies by 0.05 eV per atom and volumes by 1.5% on average. Its competing phases and elements may have used any of our builds. Put on one zero, their energies agreed within 0.13 meV per atom in nine of ten, but about one magnetic run in fifty ended in another state."}, "notes": ["A learned potential took the relaxation's first steps, and DFT finished it. No distortion of lower symmetry was looked for, except any that an order of spins or orbitals brings, so the crystal may be unstable against one.", "The values with spin–orbit coupling rest on a further run, with no atom moved. All the others leave it out. In our tests on six compounds, our DFT code and VASP differed by 0.01 eV per atom on average in the coupling's effect on the formation energy.", "The hull is built from a list of measured and predicted phases of these elements, in the same method. Most of those were relaxed by a learned potential and then loosely by DFT, which in a few left the potential's cell as it was.", "In our tests the cohesive energies of 22 transition metals missed by 0.4 eV per atom on average, and a compound carries its elements' errors in proportion.", "The states at the Fermi level are averaged over about 0.1 eV.", "The formation energy is relative to fcc Au, α-Ga and grey Sn.", "Our list of phases has no other structure of this formula, so none was compared.", "r²SCAN puts grey tin, the reference for Sn, about 0.1 eV per atom too far below white tin, the metal (against the real difference in Mehl et al., arXiv:2010.07168). So a metal's formation energy can be about 0.1 eV too high for each Sn atom, as our fit to measured intermetallics also finds, with a wide scatter. That changes its energy above the hull only where elemental Sn is a competing phase."], "values": {"formation_energy_eV_per_atom": -0.113, "energy_above_hull_meV_per_atom": 51, "cohesive_energy_eV_per_atom": 3.29, "band_gap_eV": 0.0, "states_at_fermi_level_per_eV_per_atom": 0.33, "unenhanced_sommerfeld_coefficient_mJ_per_K2_per_mol_of_atoms": 0.78, "density_g_per_cm3": 9.69, "volume_Å3_per_atom": 22.01, "magnetic_order": "none", "formation_energy_with_spin_orbit_eV_per_atom": -0.129, "band_gap_with_spin_orbit_eV": 0.0, "states_at_fermi_level_with_spin_orbit_per_eV_per_atom": 0.36, "dimensions_of_bonding": 3, "is_polar": false, "nearest_neighbours_Å": {"Au–Ga": 2.66, "Au–Sn": 2.91}, "neighbours": {"Au": "4 Ga at 2.66 Å and 4 Sn at 2.91 Å", "Ga": "4 Au at 2.66 Å, 2 Sn at 3.17 Å and 4 Ga at 3.23 Å", "Sn": "4 Au at 2.91 Å, 2 Ga at 3.17 Å and 4 Sn at 3.23 Å"}, "lowest_mixture_of_other_formulas": [{"formula": "Au2Ga2Sn", "space_group": "P6_3/mmc", "share_of_atoms": 0.833, "formation_energy_eV_per_atom": -0.197, "structure_is_by_analogy": true}, {"formula": "Sn", "share_of_atoms": 0.167}], "energy_above_that_mixture_meV_per_atom": 51}, "structure": {"origin_choice": 2, "cell": {"a": 4.563, "c": 6.343}, "sites": [["Au", "2c", 0.25, 0.25, 0.2164], ["Ga", "2a", 0.75, 0.25, 0], ["Sn", "2b", 0.75, 0.25, 0.5]], "relaxed_in": "r²SCAN", "before_relaxation": {"source": "a calculated one from the Alexandria database", "space_group": "P4/nmm", "origin_choice": 2, "cell": {"a": 4.609, "c": 6.524}, "sites": [["Au", "2c", 0.25, 0.25, 0.2165], ["Ga", "2a", 0.75, 0.25, 0], ["Sn", "2b", 0.75, 0.25, 0.5]]}}, "notes_on_the_results": {"notes": ["The relaxed crystal is itself among the listed phases, one from Alexandria.", "No lower state came from starting with parallel spins."]}, "run_times": {"relaxation_and_ground_state": ["The learned potential PET-MAD, first guess at the structure, which DFT may not use (6 atoms): 10 s on 4 vCPUs (Intel Xeon).", "Our DFT code, r²SCAN single point, 5 runs (6 atoms): from 7 s (640 k-points) to 11 s (256 k-points, light settings) on 4 vCPUs (Intel Xeon), summing to 43 s.", "Our DFT code, r²SCAN relaxation (6 atoms, 256 k-points, 5 steps): 8 s on 4 vCPUs (AMD EPYC 9R45).", "Our DFT code, r²SCAN single point with band energies (6 atoms, 360 k-points, bands at 160 k-points): 9 s on 4 vCPUs (AMD EPYC 9R45).", "Our DFT code, r²SCAN single point with density of states (6 atoms, 245 k-points, 1,960-point k-mesh for the density of states): 6 s on 4 vCPUs (AMD EPYC 9R45).", "Our DFT code, r²SCAN+SOC single point with density of states (6 atoms, 245 k-points, 1,960-point k-mesh for the density of states): 17 s on 16 vCPUs (AMD EPYC).", "Together these used 9.6 vCPU-minutes."]}}